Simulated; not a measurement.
{"formula": "Ca2SiS4", "space_group": "Pnma", "property": "effective masses", "method": {"name": "r²SCAN without spin–orbit coupling or phonons, as the bare bands' conductivity masses, averaged over each edge's carriers at 300 K", "program": "The DFT code and BoltzTraP2 26.3.1", "known_error": "In our tests against HSE06 with spin–orbit coupling, r²SCAN's mean masses were 8% off for the electrons of 12 semiconductors and 13% off for the holes of nine, which were mostly too light."}, "notes": ["A carrier's mass is the harmonic mean over directions.", "The distance to the next band is the least at one k-point, among the states within 0.1 eV of the edge.", "Coordinates of k are in the reciprocal axes of the conventional cell.", "The remaining notes are on the crystal's structure and ground state.", "The gap in r²SCAN is typically 20 to 30% too narrow, by our tests."], "caution": "The crystal's structure or ground state is in some doubt; see the notes after the results.", "structure": {"cell": {"a": 13.585, "b": 8.19, "c": 6.218}, "sites": [["Ca", "4a", 0, 0, 0], ["Ca", "4c", 0.227, 0.25, 0.4828], ["Si", "4c", 0.4067, 0.25, 0.9055], ["S", "4c", 0.0532, 0.25, 0.7223], ["S", "4c", 0.4074, 0.25, 0.2455], ["S", "8d", 0.167, 0.5438, 0.2688]], "relaxed_in": "r²SCAN", "starting_structure": "a calculated one from the Materials Project"}, "values": {"electron_mass_mₑ": 1.1, "electron_masses_by_direction_mₑ": {"along b": 0.71, "along c": 0.75, "along a": 11}, "electron_density_of_states_mass_mₑ": 2.1, "effective_density_of_conduction_states_at_300_K_per_cm3": 7.8e+19, "conduction_bottom_at": "near k = (0, 0, 0.45)", "distance_to_the_next_conduction_band_eV": 0.0, "hole_mass_mₑ": 1.7, "hole_masses_by_direction_mₑ": {"along b": 1.0, "along c": 1.4, "along a": 24}, "hole_density_of_states_mass_mₑ": 3.2, "effective_density_of_valence_states_at_300_K_per_cm3": 1.4e+20, "valence_top_at": "near k = (0, 0, 0.45)", "distance_to_the_next_valence_band_eV": 0.0}, "ground_state": {"method": "r²SCAN", "program": "dft", "energy_above_hull_meV_per_atom": 0, "magnetic_order": "none"}, "notes_on_the_results": {"notes": ["The remaining notes are on the crystal's structure and ground state.", "Learned potentials relaxed some other structures of this formula and put them higher, and DFT didn't calculate them, so one may still be lower."]}, "run_times": {"this_property": ["r²SCAN single point with band energies, 6 runs (28 atoms, 18 k-points): from 10 s (bands at 24 k-points) to 56 s (bands at 320 k-points) on 16 vCPUs (AMD EPYC), summing to 3.6 min.", "r²SCAN single point with band energies (28 atoms, 18 k-points, bands at 2 k-points): 14 s on 4 vCPUs (AMD EPYC).", "BoltzTraP2, band interpolation and Boltzmann transport (28 atoms, 13 bands, 394 irreducible k-points): 13 s on 4 vCPUs (AMD EPYC).", "Together these used 60 vCPU-minutes."]}}